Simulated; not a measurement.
{"formula": "Cs4CaZn3F12", "space_group": "R-3m", "property": "band gap under pressure", "method": {"name": "r²SCAN, from cells of slightly less and more volume with the shape and atoms relaxed, at 0 K", "program": "dft", "known_error": "In our tests of r²SCAN on nine mostly stiff crystals without moments, the gap's dE/d ln V was on average 1.0 eV from the measured one and its dE/dP 7 meV per GPa, though a soft crystal's error per GPa can be many times that."}, "notes": ["The remaining notes are on the crystal's structure and ground state.", "The gap of a halide in r²SCAN is typically 25 to 35% too narrow, by our tests."], "structure": {"cell": {"a": 6.254, "c": 30.236}, "sites": [["Cs", "6c", 0, 0, 0.1312], ["Cs", "6c", 0, 0, 0.284], ["Ca", "3a", 0, 0, 0], ["Zn", "3b", 0, 0, 0.5], ["Zn", "6c", 0, 0, 0.4087], ["F", "18h", 0.1423, 0.8577, 0.4562], ["F", "18h", 0.1595, 0.8405, 0.625]], "relaxed_in": "r²SCAN", "starting_structure": "a guess, made by putting other elements into another crystal's structure, and relaxing or resizing it with learned potentials"}, "values": {"gap_slope_with_pressure_meV_per_GPa": 92.0, "gap_slope_with_log_volume_eV": -4.67, "least_direct_gap_slope_with_log_volume_eV": -4.66, "hydrostatic_bulk_modulus_GPa": 50.8}, "ground_state": {"method": "r²SCAN", "program": "dft", "energy_above_hull_meV_per_atom": 0, "band_gap_eV": 6.08, "magnetic_order": "none"}, "notes_on_the_results": {"notes": ["With 2% less and more volume (steps of 0.02 in ln V), and the shape and atoms relaxed, the pressure changes by +1.06 and −0.97 GPa, which is a bulk modulus of 50.8 GPa. Each 1% of volume changes a by 0.37% and c by 0.26%.", "The r²SCAN gap changes by +94 meV when squeezed and by −93 meV when stretched, so dE/d ln V is −4.67 eV and dE/dP is 92.0 meV per GPa.", "The gap stays direct, so the least direct gap has nearly the same slope."]}, "run_times": {"this_property": ["r²SCAN relaxation in a fixed cell, 5 runs (20 atoms, 108 k-points): from 8 s (1 step) to 20 s (4 steps) on 16 vCPUs (Intel Xeon), summing to 70 s.", "r²SCAN single point with band energies, 3 runs (20 atoms, 32 k-points, bands at 20 k-points): 22 to 24 s each on 4 vCPUs (Intel Xeon), summing to 70 s.", "Together these used 23 vCPU-minutes."]}}